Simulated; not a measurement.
{"title": "A matched pair for the selective deposition of Ru: Ru(tmm)(CO)₃, with IMe as the inhibitor, on TiN(100) and on SiO₂", "precursor": "Ru(tmm)(CO)₃ [tricarbonyl(trimethylenemethane)ruthenium]", "inhibitor": "IMe [1,3-dimethylimidazol-2-ylidene]", "co-reactant": "H₂ [hydrogen]", "series": ["Selective deposition: each precursor, after IMe [1,3-dimethylimidazol-2-ylidene], on two surfaces. The first is bare TiN(100), and the second is amorphous SiO₂ with 4.1 OH per nm²", "Selective deposition: Ru(tmm)(CO)₃ [tricarbonyl(trimethylenemethane)ruthenium], after each inhibitor, on two surfaces. The first is bare TiN(100), and the second is amorphous SiO₂ with 4.1 OH per nm²"], "method": "Plane-wave PAW DFT, on periodic slabs. Learned potentials quenched any glass and proposed the poses and paths, and r²SCAN+rVV10 refined the lowest, so it gives the structures, bond lengths and charges. The other functionals' energies are single points on those structures, with hybrids only where the slab has a gap. A lower pose or path may exist, and only a few sorts of first reaction were searched. On a layer those were up to three sorts at what is left of the surface, and one attack on the inhibitor.", "known_errors": "Such calculations failed our test of whether they predict a measured selectivity. A kinetic rule, which we fixed beforehand, turned their energies into a call of growth on one surface, on the other, or with no selectivity. It was right for 22 of 50 published cases (44%), where always saying “no selectivity” is right for 25. Of the 25 selective cases it got 6 and had 3 backwards, and it called 9 of the other 25 selective. Where all the functionals agreed it was right for 19 of 38. On 24 further cases it got 11, as does that same guess. This tests the slabs, the energies and that rule together, and says nothing of any one energy's accuracy. The simpler comparisons of rates that are given here weren't tested themselves, and neither they nor the methods' agreement should be read as a forecast of whether or where a film grows. Each surface is one small, ideal patch, which is taken to stay as it is. A rate is that of the most reactive site that was found, however scarce, so a face with few such sites can seem as reactive as one with many. Steps, grain boundaries, dirt, later reactions, the precursor's decomposition in the gas and the growth of nuclei are left out, so a ratio of first steps' rates isn't a film's selectivity. This method's transition states missed our check against measurements: r²SCAN+rVV10 put 18 of 19, mostly of small molecules on silicon and metals, lower against the gas than experiments do, and was off by 0.38 eV on average (76% of their mean size, or 3.7 decades in a rate at 250 °C), and rev-vdW-DF2 by 0.30 eV (59%). A second check judged r²SCAN+rVV10's mean errors by pass marks that we fixed beforehand. Its measurements are mostly of small molecules, and its desorptions mostly of weakly bound ones, near 200 K. The 55 free-energy barriers to desorption from metals were 22% off, mostly too high, which passes, but is no better than guessing one value for all (rev-vdW-DF2 was 30% off, mostly too low, and misses). Without Au and Ag r²SCAN+rVV10's error is 32%, which would miss. The 31 on bare oxides and graphite were 18% off, which passes (rev-vdW-DF2 was 29% off, and misses). The 20 prefactors of desorption were 1.5 decades off, mostly too high, which only just passes, but is no better than guessing one value for all. The 16 free-energy barriers to a first reaction on metals were 26% off, mostly too low, which misses (rev-vdW-DF2 was 26% off, mostly too low, and misses). The 14 free-energy barriers to a layer's decomposition on metals were 51% off, mostly too high, which misses, and is no better than guessing one value for all (rev-vdW-DF2 was 50% off, and misses). The worst was four times too high, in a perfect layer that left its fragments no free site, and 3 more layers gave no value. The 10 chances that a precursor reacts at a collision were 4.2 decades off, too high in 8, which misses, and is no better than guessing one value for all (rev-vdW-DF2 was 4.0 decades off, too high in 8, and misses). About half of those references are our estimates from the dose that saturates a face, whereas the calculation is for its best site. The 12 chances that H₂ or CH₄ reacts at a collision with a metal were 1.6 decades off, too high in 12, which passes (rev-vdW-DF2 was 1.0 decades off, too high in 10, and passes). The 43 full layers' densities were 27% off, which misses. On metals the outcome was right for 42 of 43 molecules that react on heating, and 18 of 27 that leave whole, which misses. Another 5 of its slowest cases hadn't ended. No rate was checked for a precursor of Mo, Ru or Hf, on a native oxide, or for any precursor on a layer. The SiO₂ slab isn't in its lowest form. The values here count from the slab as it was prepared, unless they say otherwise.", "definitions": "Energies are electronic ones, in eV, with no zero-point term. A binding energy, a top and a reaction energy count from the surface and the molecule apart, and are negative where they lie lower. A reaction's top is its highest saddle, or what stands in for one, and its products may lie higher still. Its barrier is that top above the whole molecule's bound state, as it's given. No barrier was searched between that state and the gas or a path's start, so the desorption barrier is taken as the binding's size. A reaction's values are those of the site where its path was followed, and its product may lie lower at another. A table of the fastest reaction's rates takes each method's own fastest at each temperature. But on a layer each reaction's way in from the gas was followed too, and gives the top where it's the harder step. A layer's loss counts from the intact layer, with any co-reactant apart. It's that of one of the better-held molecules, so a weaker one may go sooner, and the last ones later. A method that has no value for it is given r²SCAN+rVV10's in the fates. Those and the uptakes are a freshly dosed layer's, before any co-reactant. A star marks what is bound to the surface, and ·H a molecule or ligand that has taken up a hydrogen.", "rates": {"about": "Rates are by transition-state theory, from each named method's energies on r²SCAN+rVV10's structures, with a value for each temperature. The spread is the range of the methods' logarithms. rev-vdW-DF2 and optB88-vdW are close kin, so their agreement shows little. Gases are ideal, with their translation, rigid rotation, symmetry number and spin. Calculated vibrations are r²SCAN+rVV10's harmonic ones, of the whole molecule and of the surface's light atoms that it engages. A small imaginary one counts as real, and any under 50 cm⁻¹ is raised to that. Estimated vibrations come from a rule of ours, which turns a gas's rigid motions into soft vibrations and is fitted to calculated ones, so their prefactors are only typical ones. On 919 calculated states, most of them outside that fit, it misses the free energy's thermal part by 12% on average (about 13-fold in a rate at 280 °C), and by far more with bulky ligands, so it's shifted to match a like calculated state where there is one. For a bulky precursor that is bonded or reacting on an insulator's layer, that shift instead comes from fits of ours to how tightly its structure is held, made on about 4,000 calculated states. With each face left out in turn, they miss those states' thermal part by 5% on average (about threefold in a rate at 250 °C). They're less sure in the most crowded states, and at a top that is no saddle. On a conductor's layer the same fits are used, and are less sure, since they were made on insulators. They're corrected there by half of their mean miss on the clean face, for that precursor or else for others. Every site is taken to cover 0.2 nm², to match the calculated one, to ignore its neighbours and to trap each molecule that strikes it while it's empty. Desorption follows from that by detailed balance. “At once” marks a constant over kT/h, about 10¹³ s⁻¹, where this theory fails and no spread is given. A reaction's rate is how fast an unreacted site is converted for good, if that were its only reaction. A product can fall back until its by-product leaves, or until a further step uses it up, which is assumed to take a second. Only the time that a site spends unreacted is counted, so a rate can exceed that step's. A layer's group that leaves as a molecule counts as lost only once it's in the gas. An H atom that splits off an arriving molecule on a metal is assumed not to return. The rate includes the wait for a molecule, so it can't exceed the collisions, and methods that all reach that limit may still differ on the barrier. Tunnelling, other conformers and a weakly bound molecule's free gliding are left out, so the spread isn't the whole error. These are single steps on an ideal face, and not rates of growth.", "celsius": [150, 250, 350], "pressures_Pa": {"precursor": 10, "inhibitor": 100, "co-reactant": 100}}, "surfaces": {"TiN(100)": {"is": "bare TiN(100)", "work_function_eV": {"r²SCAN+rVV10": 2.79}}, "SiO₂": {"is": "amorphous SiO₂ with 4.1 OH per nm²", "note": "This is one patch of 1.5 nm² of one glass, whose sites differ from each other and from other patches'. It has strained small rings, and hollows about 5 Å deep.", "its_form_here": "These are the values of another form of the surface, 0.02 eV below the prepared one in r²SCAN+rVV10, to which it relaxed once a molecule was taken off.", "slab's_band_edges_from_the_vacuum_eV": {"r²SCAN+rVV10": {"highest_filled": -7.92, "lowest_empty": -1.73}, "HSE06-D3(BJ)": {"highest_filled": -8.86, "lowest_empty": -1.55}}}}, "precursor_on_the_clean_surfaces": {"TiN(100)": {"cell": "1.16 nm², 104 atoms before the gas, 3×3 k-points and 540 eV", "whole_molecule": {"held_by": "2 bonds between its C and the face's Ti and 3 bonds between its O and the face's Ti", "shortest_distances_Å": {"its C to the face's Ti": 2.13, "its O to the face's Ti": 2.13}, "its_most_stretched_bond": "C–O, by 8%", "bader_charge_of_the_bound_molecule_e": -1.15, "binding_energy_eV": {"r²SCAN+rVV10": -1.53, "rev-vdW-DF2": -1.04, "optB88-vdW": -1.26, "spread": "0.49 eV (32%)"}, "vibrations": "calculated", "desorption": {"log10_prefactor_per_second_at_250_C": 19.3, "log10_rate_constant_per_second": {"r²SCAN+rVV10": [1.7, 5.1, 7.4], "rev-vdW-DF2": [7.6, 9.9, 11.4], "optB88-vdW": [5.0, 7.8, 9.6], "spread": [5.9, 4.8, 4.0]}}}, "fastest_reaction_by_r²SCAN+rVV10_at_250_C": {"equation": "Ru(tmm)(CO)₃ → Ru(tmm)(CO)₂* + CO*", "doubts": ["Some of these results are doubtful; see the notes after them."], "sort": "scission of its Ru–CO bond", "lengths_at_its_top_Å": {"Ru–C, parting": 2.74}, "bader_charge_of_the_gas's_atoms_at_its_end_e": -1.15, "barrier_eV": {"r²SCAN+rVV10": 0.76, "rev-vdW-DF2": 0.74, "optB88-vdW": 0.69, "spread": "0.07 eV (9%)"}, "top_eV": {"r²SCAN+rVV10": -0.77, "rev-vdW-DF2": -0.3, "optB88-vdW": -0.57, "spread": "0.47 eV (61%)"}, "reaction_energy_eV": {"r²SCAN+rVV10": -1.75, "rev-vdW-DF2": -1.32, "optB88-vdW": -1.57, "spread": "0.43 eV (25%)"}, "vibrations": "calculated", "log10_prefactor_per_second_at_250_C": 13.1, "notes_on_the_results": {"doubts": ["By r²SCAN+rVV10 at 250 °C its product mostly falls back, so its rate rests on the assumed further step, and would be higher if that is quicker, as when its parts move apart on the metal or one of them desorbs.", "Its reaction energy is that of a lower form of the product, to which no way was calculated."]}}, "other_reactions": [{"equation": "Ru(tmm)(CO)₃ → RuC₇H₆O₃*, with new covalent bonds", "r²SCAN+rVV10": {"reaction_energy_eV": -1.32}, "notes_on_the_results": {"doubts": ["At 250 °C its product mostly falls back."]}}, {"equation": "Ru(tmm)(CO)₃ → C₇H₅O₃Ru* + H*, by C–H scission, with the H going to the face's N", "r²SCAN+rVV10": {"top_eV": 0.39, "reaction_energy_eV": 0.11}, "notes_on_the_results": {"doubts": ["At 250 °C its product mostly falls back."]}}]}, "SiO₂": {"cell": "1.45 nm², 101 atoms before the gas, 1×1 k-points and 540 eV", "whole_molecule": {"held_by": "1 hydrogen bond between its O and the face's H", "shortest_distances_Å": {"its O to the face's H": 2.04}, "bader_charge_of_the_bound_molecule_e": 0.04, "binding_energy_eV": {"r²SCAN+rVV10": -0.86, "rev-vdW-DF2": -0.73, "optB88-vdW": -1.06, "HSE06-D3(BJ)": -0.93, "ωB97M-V": -0.89, "spread": "0.33 eV (38%)"}, "vibrations": "calculated", "desorption": {"log10_prefactor_per_second_at_250_C": 17.6, "log10_rate_constant_per_second": {"r²SCAN+rVV10": [8.8, 10.5, 11.6], "rev-vdW-DF2": [10.3, 11.7, 12.7], "optB88-vdW": [6.3, 8.5, 9.9], "HSE06-D3(BJ)": [7.9, 9.8, 11.0], "ωB97M-V": [8.4, 10.2, 11.4], "spread": [4.0, 3.2, 2.8]}}}, "fastest_reaction_by_r²SCAN+rVV10_at_250_C": {"equation": "O–H* + Ru(tmm)(CO)₃ → O–Ru(CO)₃(tmm·H)*", "doubts": ["Some of these results are doubtful; see the notes after them."], "sort": "addition of the face's O–H to its tmm ligand and its Ru", "lengths_at_its_top_Å": {"O–H, parting": 1.51, "H–C, forming": 1.3, "Ru–O, forming": 3.41}, "bader_charge_of_the_gas's_atoms_at_its_end_e": 0.73, "barrier_eV": {"r²SCAN+rVV10": 1.03, "rev-vdW-DF2": 0.96, "optB88-vdW": 0.96, "HSE06-D3(BJ)": 1.05, "ωB97M-V": 1.02, "spread": "0.09 eV (9%)"}, "top_eV": {"r²SCAN+rVV10": 0.17, "rev-vdW-DF2": 0.24, "optB88-vdW": -0.1, "HSE06-D3(BJ)": 0.12, "ωB97M-V": 0.13, "spread": "0.34 eV (200%)"}, "reaction_energy_eV": {"r²SCAN+rVV10": -1.23, "rev-vdW-DF2": -1.05, "optB88-vdW": -1.39, "HSE06-D3(BJ)": -1.19, "ωB97M-V": -1.33, "spread": "0.34 eV (28%)"}, "vibrations": "calculated", "log10_prefactor_per_second_at_250_C": 12.0, "notes_on_the_results": {"doubts": ["By r²SCAN+rVV10 at 250 °C its product mostly falls back, so its rate rests on the assumed further step, and would be higher if that is quicker.", "Its reaction energy is that of a lower form of the product, to which no way was calculated."]}}, "other_reactions": [{"equation": "Ru(tmm)(CO)₃ → Ru(tmm)(CO)₂* + CO", "doubts": ["Some of these results are doubtful; see the notes after them."], "r²SCAN+rVV10": {"reaction_energy_with_the_by_product_in_the_gas_eV": 0.93}, "notes_on_the_results": {"doubts": ["Its saddle is very loose, or another motion's."]}}]}}, "inhibitor_on_the_clean_surfaces": {"TiN(100)": {"cell": "1.16 nm², 104 atoms before the gas, 3×3 k-points and 510 eV", "whole_molecule": {"held_by": "1 bond between its C and the face's Ti", "shortest_distances_Å": {"its C to the face's Ti": 2.3}, "bader_charge_of_the_bound_molecule_e": -0.02, "binding_energy_eV": {"r²SCAN+rVV10": -1.58, "rev-vdW-DF2": -1.41, "optB88-vdW": -1.52, "spread": "0.17 eV (11%)"}, "vibrations": "calculated", "desorption": {"log10_prefactor_per_second_at_250_C": 17.7, "log10_rate_constant_per_second": {"r²SCAN+rVV10": [0.2, 3.6, 5.8], "rev-vdW-DF2": [2.3, 7.2], "optB88-vdW": [0.9, 4.1, 6.3]}}}, "fastest_reaction_by_r²SCAN+rVV10_at_250_C": {"equation": "IMe → C₅H₇N₂* + H*, by C–H scission, on the face's metal atoms", "sort": "scission of one of its C–H bonds on the face's metal atoms", "lengths_at_its_top_Å": {"C–H, parting": 1.63}, "bader_charge_of_the_gas's_atoms_at_its_end_e": -1.05, "barrier_eV": {"r²SCAN+rVV10": 1.51, "rev-vdW-DF2": 1.49, "optB88-vdW": 1.5, "spread": "0.02 eV (1%)"}, "top_eV": {"r²SCAN+rVV10": -0.07, "rev-vdW-DF2": 0.08, "optB88-vdW": -0.03, "spread": "0.15 eV"}, "reaction_energy_eV": {"r²SCAN+rVV10": -1.42, "rev-vdW-DF2": -1.03, "optB88-vdW": -1.26, "spread": "0.39 eV (27%)"}, "vibrations": "calculated", "log10_prefactor_per_second_at_250_C": 12.6}, "log10_rate_of_the_fastest_reaction_per_site_per_second": {"r²SCAN+rVV10": [-0.3, 1.1], "rev-vdW-DF2": [-3.1, -0.4, 0.0], "optB88-vdW": [-3.2, -0.2, 0.8]}, "other_reactions": [{"equation": "IMe → C₅H₈N₂*, with new covalent bonds", "r²SCAN+rVV10": {"reaction_energy_eV": -1.38}, "notes_on_the_results": {"doubts": ["At 250 °C its product mostly falls back."]}}, {"equation": "IMe → C₅H₇N₂* + H*, by C–H scission, with the H going to the face's N", "r²SCAN+rVV10": {"top_eV": -0.58, "reaction_energy_eV": -0.83}, "notes_on_the_results": {"doubts": ["At 250 °C its product mostly falls back."]}}]}, "SiO₂": {"cell": "1.45 nm², 101 atoms before the gas, 1×1 k-points and 540 eV", "whole_molecule": "No adsorbed state in which it stays whole is given.", "fastest_reaction_by_r²SCAN+rVV10_at_250_C": {"equation": "O–H* + IMe → O* and (IMe·H)*", "doubts": ["Some of these results are doubtful; see the notes after them."], "sort": "protonation of its carbene by the face's O–H", "bader_charge_of_the_gas's_atoms_at_its_end_e": 0.66, "reaction_energy_eV": {"r²SCAN+rVV10": -2.14, "rev-vdW-DF2": -2.17, "optB88-vdW": -2.38, "HSE06-D3(BJ)": -2.19, "ωB97M-V": -2.01, "spread": "0.37 eV (17%)"}, "vibrations": "calculated", "notes_on_the_results": {"doubts": ["No barrier was found on the path to its product, so its rate is an upper limit."]}}, "log10_rate_of_the_fastest_reaction_per_site_per_second": {"r²SCAN+rVV10": [5.4, 5.4, 3.9], "rev-vdW-DF2": [5.4, 5.4], "optB88-vdW": [5.4, 5.4, 5.2], "HSE06-D3(BJ)": [5.4, 5.4, 4.3], "ωB97M-V": [5.4, 5.2, 2.8]}, "notes_on_the_results": {"doubts": ["No bound state of the whole molecule was found, as the poses that DFT relaxed reacted."]}}}, "inhibitor_layers": {"TiN(100)": {"form": "a layer of C₅H₇N₂ from IMe, held by C–Ti bonds (IMe → C₅H₇N₂* + ½ H₂)", "molecules_in_the_cell": 6, "molecules_per_nm2": 3.4, "height_Å": 5.4, "bonds_to_the_face": {"C–Ti": {"for_each_molecule": 2.0, "mean_Å": 2.24}}, "share_of_the_face_hidden_from_above": 0.92, "widest_opening_from_above_Å": 2.7, "widest_opening_with_one_missing_Å": 3.2, "energy_of_adding_the_first_eV": {"r²SCAN+rVV10": -1.47, "rev-vdW-DF2": -1.22, "optB88-vdW": -1.38, "spread": "0.25 eV (17%)"}, "loss_by_H₂": {"equation": "C₅H₇N₂* + H₂ → IMe + H*", "doubts": ["Some of these results are doubtful; see the notes after them."], "top_eV": {"r²SCAN+rVV10": 0.84, "rev-vdW-DF2": 0.85, "optB88-vdW": 0.9, "spread": "0.06 eV (7%)"}, "note": "In r²SCAN+rVV10 its top is crossed far faster than this, and the rate is set by the escape of what leaves.", "reaction_energy_with_the_by_product_adsorbed_eV": {"r²SCAN+rVV10": 0.13, "rev-vdW-DF2": 0.18, "optB88-vdW": 0.18, "spread": "0.05 eV (38%)"}, "reaction_energy_with_the_by_product_in_the_gas_eV": {"r²SCAN+rVV10": 1.91, "rev-vdW-DF2": 1.74, "optB88-vdW": 1.98, "spread": "0.24 eV (13%)"}, "vibrations": "calculated", "log10_rate_per_molecule_per_second": {"r²SCAN+rVV10": [-13.3, -8.8, -5.8], "rev-vdW-DF2": [-11.1, -7.1, -4.5], "optB88-vdW": [-14.0, -9.4, -6.3], "spread": [2.9, 2.3, 1.8]}, "notes_on_the_results": {"doubts": ["A stretch of its way has no located saddle, and a higher one may lie there."]}}}, "SiO₂": {"form": "a layer of C₅H₉N₂ from IMe, in place of some of the face's H (IMe + H* → C₅H₉N₂*)", "doubts": ["Some of these results are doubtful; see the notes after them."], "molecules_in_the_cell": 1, "molecules_per_nm2": 0.7, "height_Å": 2.6, "share_of_the_face_hidden_from_above": 0.25, "widest_opening_from_above_Å": 9.8, "face's_protons_left_in_the_cell": {"O–H": 5}, "energy_of_adding_the_first_eV": {"r²SCAN+rVV10": -2.24, "rev-vdW-DF2": -2.24, "optB88-vdW": -2.5, "HSE06-D3(BJ)": -2.26, "ωB97M-V": -2.17, "spread": "0.33 eV (15%)"}, "notes_on_the_results": {"doubts": ["The layer that we call full hides 25% of the face, not counting the face's own groups, and has an opening 9.8 Å wide. One more molecule can be added, and only our criterion on its energy stops the layer there."]}}}, "precursor_on_a_full_layer": {"TiN(100)": {"note": "These take the layer as given, though r²SCAN+rVV10 doesn't show it to stay at 150 °C.", "cell": "1.78 nm², with 244 atoms in the slab and its layer, 2×2 k-points and a cutoff of 540 eV", "not_searched": ["The clean face's reaction Ru(tmm)(CO)₃ → C₇H₅O₃Ru* + H*, by C–H scission, with the H going to the face's N wasn't searched here.", "The clean face's reaction Ru(tmm)(CO)₃ → RuC₇H₆O₃*, with new covalent bonds wasn't searched here."], "whole_molecule": {"held_by": "no bond or hydrogen bond, going by distances", "shortest_distances_Å": {"its C to an inhibitor's H": 2.58}, "height_of_its_Ru_above_the_undisturbed_layer's_highest_heavy_atom_Å": 1.7, "bader_charge_of_the_bound_molecule_e": -0.18, "binding_energy_eV": {"r²SCAN+rVV10": -0.72, "rev-vdW-DF2": -0.59, "optB88-vdW": -0.88, "spread": "0.29 eV (40%)"}, "vibrations": "estimated", "desorption": {"log10_prefactor_per_second_at_250_C": 17.6, "log10_rate_constant_per_second": {"r²SCAN+rVV10": [10.3, 11.7, 12.6], "rev-vdW-DF2": [11.9, 13.0, "at once"], "optB88-vdW": [8.4, 10.2, 11.4], "spread": [3.5, 2.8, null]}}}, "fastest_reaction_by_r²SCAN+rVV10_at_250_C": {"equation": "Ru(tmm)(CO)₃ → Ru(tmm)(CO)₂* + CO*", "doubts": ["Some of these results are doubtful; see the notes after them."], "sort": "scission of its Ru–CO bond", "lengths_at_its_top_Å": {"Ru–C, parting": 3.08}, "barrier_eV": {"r²SCAN+rVV10": 1.09, "rev-vdW-DF2": 1.27, "optB88-vdW": 1.13, "spread": "0.18 eV (17%)"}, "top_eV": {"r²SCAN+rVV10": 0.36, "rev-vdW-DF2": 0.68, "optB88-vdW": 0.26, "spread": "0.42 eV (117%)"}, "reaction_energy_eV": {"r²SCAN+rVV10": -0.17, "rev-vdW-DF2": 0.03, "optB88-vdW": -0.34, "spread": "0.37 eV (218%)"}, "vibrations": "estimated", "log10_prefactor_per_second_at_250_C": 12.0, "notes_on_the_results": {"doubts": ["By r²SCAN+rVV10 at 250 °C its product mostly falls back, so its rate rests on the assumed further step, and would be higher if that is quicker.", "Its saddle wasn't followed down to the reactants and the products.", "Its product has a RuC₆H₆O₂ with no bond to the face or the layer. Whether that would stay wasn't calculated."]}}}, "SiO₂": {"note": "These take the layer as given, though r²SCAN+rVV10 doesn't show it to stay at 350 °C.", "cell": "1.45 nm², with 116 atoms in the slab and its layer, 1×1 k-points and a cutoff of 540 eV", "not_searched": ["The products of an attack at a lone pair of the inhibitor's N didn't keep their bonds as DFT relaxed them."], "whole_molecule": {"held_by": "hydrogen bonding of its O to the face's H", "shortest_distances_Å": {"its O to the face's H": 2.24}, "height_of_its_Ru_above_the_undisturbed_layer's_highest_heavy_atom_Å": 0.9, "bader_charge_of_the_bound_molecule_e": 0.01, "binding_energy_eV": {"r²SCAN+rVV10": -0.71, "rev-vdW-DF2": -0.64, "optB88-vdW": -0.9, "HSE06-D3(BJ)": -0.73, "ωB97M-V": -0.75, "spread": "0.26 eV (37%)"}, "vibrations": "estimated", "desorption": {"log10_prefactor_per_second_at_250_C": 17.6, "log10_rate_constant_per_second": {"r²SCAN+rVV10": [10.4, 12.7], "rev-vdW-DF2": [11.3, 12.5, "at once"], "optB88-vdW": [8.2, 10.0, 11.2], "HSE06-D3(BJ)": [10.2, 11.6, 12.5], "ωB97M-V": [10.0, 11.4, 12.4]}}}, "fastest_reaction_by_r²SCAN+rVV10_at_250_C": {"equation": "O–H* + Ru(tmm)(CO)₃ → O–Ru(CO)₃(tmm·H)*", "doubts": ["Some of these results are doubtful; see the notes after them."], "sort": "addition of the face's O–H to its tmm ligand and its Ru", "lengths_at_its_top_Å": {"O–H, parting": 1.08, "H–C, forming": 1.64, "Ru–O, forming": 2.38}, "barrier_eV": {"r²SCAN+rVV10": 1.28, "rev-vdW-DF2": 1.34, "optB88-vdW": 1.29, "HSE06-D3(BJ)": 1.35, "ωB97M-V": 1.49, "spread": "0.21 eV (16%)"}, "top_eV": {"r²SCAN+rVV10": 0.57, "rev-vdW-DF2": 0.7, "optB88-vdW": 0.39, "HSE06-D3(BJ)": 0.62, "ωB97M-V": 0.74, "spread": "0.35 eV (61%)"}, "reaction_energy_eV": {"rev-vdW-DF2": -0.33, "optB88-vdW": -0.71, "HSE06-D3(BJ)": -0.5, "ωB97M-V": -0.64}, "vibrations": "calculated and estimated", "log10_prefactor_per_second_at_250_C": 12.0, "notes_on_the_results": {"doubts": ["By r²SCAN+rVV10 at 250 °C its product mostly falls back, so its rate rests on the assumed further step, and would be higher if that is quicker."]}}}}, "precursor_on_a_layer_with_one_molecule_missing": {"TiN(100)": {"note": "These take the layer as given, though r²SCAN+rVV10 doesn't show it to stay at 150 °C.", "cell": "1.78 nm², with 230 atoms in the slab and its layer, 2×2 k-points and a cutoff of 540 eV", "not_searched": ["The clean face's reaction Ru(tmm)(CO)₃ → C₇H₅O₃Ru* + H*, by C–H scission, with the H going to the face's N wasn't searched here.", "The clean face's reaction Ru(tmm)(CO)₃ → RuC₇H₆O₃*, with new covalent bonds wasn't searched here."], "whole_molecule": {"held_by": "no bond or hydrogen bond, going by distances", "shortest_distances_Å": {"its O to the face's Ti": 2.56}, "height_of_its_Ru_above_the_undisturbed_layer's_highest_heavy_atom_Å": 0.1, "bader_charge_of_the_bound_molecule_e": -0.34, "binding_energy_eV": {"r²SCAN+rVV10": -0.83, "rev-vdW-DF2": -0.55, "optB88-vdW": -0.89, "spread": "0.34 eV (41%)"}, "vibrations": "estimated", "desorption": {"log10_prefactor_per_second_at_250_C": 17.6, "log10_rate_constant_per_second": {"r²SCAN+rVV10": [10.7], "rev-vdW-DF2": [12.4, "at once", "at once"], "optB88-vdW": [8.3, 10.1, 11.3]}}}, "fastest_reaction_by_r²SCAN+rVV10_at_250_C": {"equation": "Ru(tmm)(CO)₃ → Ru(tmm)(CO)₂* + CO*", "doubts": ["Its way in between the inhibitors wasn't followed all the way from the gas, and may have a higher point.", "Some of these results are doubtful; see the notes after them."], "sort": "scission of its Ru–CO bond", "lengths_at_its_top_Å": {"Ru–C, parting": 3.48}, "barrier_eV": {"r²SCAN+rVV10": 1.48, "rev-vdW-DF2": 1.47, "optB88-vdW": 1.44, "spread": "0.04 eV (3%)"}, "reaction_energy_eV": {"r²SCAN+rVV10": -0.15, "rev-vdW-DF2": -0.02, "optB88-vdW": -0.3, "spread": "0.28 eV (187%)"}, "vibrations": "estimated", "log10_prefactor_per_second_at_250_C": 12.4, "notes_on_the_results": {"doubts": ["By r²SCAN+rVV10 at 250 °C its product mostly falls back, so its rate rests on the assumed further step, and would be higher if that is quicker, as when its parts move apart on the metal or one of them desorbs.", "Its saddle wasn't followed down to the reactants and the products."]}}}, "SiO₂": "The cell holds one molecule, so this is the clean surface."}, "comparison": {"about": "These are calculated steps on ideal slabs, and no forecast of whether or where a film grows, even where the methods agree. A rule that we built on such steps called 22 of 50 published cases of selective deposition rightly (44%), where always saying “no selectivity” gets 25. What follows comes from the same states as the rates above. The precursor's uptake is how often an empty site gains it for at least a second. Where the bound molecule stays that long, every collision is assumed to count, less any that a calculated saddle before that state turns back. Otherwise it's the collisions times the chance of its likeliest reaction that leaves its central atom there. It has a range where a product can fall back or carry that atom off, or where the whole molecule, if it ignored its neighbours, would fill most sites but leaves within a second, as the further step that uses that state up takes a second or no time. Where r²SCAN+rVV10 has a by-product leave within that second, its calculated exit is the further step, and gives no range. By our own criterion the inhibitor stays where a lone molecule takes the layer's form within 100 s at 100 Pa, and then can't return to the gas within a second. A form that loses an H to a metal, or an acidic one to a bare metallic nitride's N or a metal's adsorbed O (whose hop to the metal is assumed), stays instead unless it's over 0.2 eV uphill in free energy, with that H adsorbed or gone as H₂ at 0.1 Pa, and always where we lack the H's energy. The layer is then taken to be complete, unless heat removes one of its molecules, or takes one over the top of a scission on a metal (other than a β hydrogen's), within a second, which may only thin it, and the precursor then has no rate. Nor has it where a form that wouldn't last crosses such a top, or loses one of two fragments other than H, sooner than it returns to the gas. Otherwise, where no form stays the surface is taken to be clean, though a few molecules may still break there, and where only another form does, whose layer wasn't calculated, the precursor has no rate. A layer is full by our own cut-off on what a further molecule gains, and a missing molecule's site is as it was before the inhibitor came. Further bonds, cross-links and reactions of a molecule's leftover ligands are left out, and only a few sorts of loss were searched. A form that has given off a by-product is assumed not to return, though on a hydroxylated oxide it might, by taking a neighbouring OH's proton.", "the_inhibitor's_fate": {"TiN(100)": {"note": "These leave out its decomposition, which has no calculated rate.", "r²SCAN+rVV10": ["reacts too slowly to stay", "stays unless it decomposes", "stays unless it decomposes"], "rev-vdW-DF2": ["reacts too slowly to stay", "stays unless it decomposes", "stays unless it decomposes"], "optB88-vdW": ["reacts too slowly to stay", "stays unless it decomposes", "stays unless it decomposes"]}, "SiO₂": {"note": "These leave out its decomposition, which has no calculated rate.", "r²SCAN+rVV10": ["stays", "stays", "doesn't stay"], "rev-vdW-DF2": ["stays", "stays", "doesn't stay"], "optB88-vdW": ["stays", "stays", "stays"], "HSE06-D3(BJ)": ["stays", "stays", "doesn't stay"], "ωB97M-V": ["stays", "stays", "doesn't stay"]}}, "log10_of_the_precursor's_uptake_on_TiN(100)_over_that_on_SiO₂": {"without the inhibitor": {"r²SCAN+rVV10": [7.6, "6.8 to 8.0", "3.2 to 9.5"], "rev-vdW-DF2": ["5.3 to 7.1", "2.6 to 7.3", "0.3 to 8.0"], "optB88-vdW": ["1.8 to 5.7", "-0.4 to 6.8"]}}, "at_250_C": {"the inhibitor": "By r²SCAN+rVV10, on TiN(100) the inhibitor stays unless it decomposes, and on SiO₂ it stays. On TiN(100) no rate is given for the layer's loss by heat. On SiO₂ one more molecule would still lower the free energy, by about 0.2 eV, so a real layer may be denser, and may block better. On SiO₂ the layer that we call full hides only 25% of the face, not counting any groups of the face's own. On SiO₂ no rate is given for the layer's loss by heat or H₂.", "without the inhibitor": "By r²SCAN+rVV10, on TiN(100) the precursor is taken up by reacting (Ru(tmm)(CO)₃ → Ru(tmm)(CO)₂* + CO*), at about 10^3 s⁻¹, or at about 10^4 s⁻¹ if the product of another path (Ru(tmm)(CO)₃ → RuC₇H₆O₃*, with new covalent bonds), which can fall back, is used up at once. On SiO₂ the precursor is taken up by reacting (O–H* + Ru(tmm)(CO)₃ → O–Ru(CO)₃(tmm·H)*), at about 10^-4 s⁻¹. Its calculated uptake is at least tenfold faster on TiN(100) by all 3 methods."}}, "run_times": {"about": "Measured hours of all the calculations that this pair draws on, most of which other records share. A card is a GPU.", "programs": ["dft", "dft", "PET-MAD-S 1.6.0", "dft-python", "simple-dftd3 1.7"], "r²SCAN+rVV10": {"core_hours": 1919.06}, "rev-vdW-DF2": {"core_hours": 175.27}, "optB88-vdW": {"core_hours": 256.67}, "HSE06-D3(BJ)": {"core_hours": 16.49, "card_hours": 0.06}, "ωB97M-V": {"core_hours": 59.36, "card_hours": 0.16}, "searches, and other runs": {"core_hours": 657.31, "card_hours": 0.26}}}